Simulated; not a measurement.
{"formula": "PdSbAs2", "space_group": "C2/m", "property": "optical response and colour of a metal", "method": {"name": "r²SCAN", "program": "dft", "known_error": "In our tests on 21 metals, its reflectance near 633 nm missed the measured one by 4 percentage points in the median, but by 19 to 28 in copper, TiN and AuAl₂, and in an earlier test by 38 in VN."}, "notes": ["The spectrum is that of independent particles, without local fields or spin–orbit coupling. The free electrons' damping isn't calculated, but taken as 0.1 eV. The transitions between bands are smeared by 0.1 eV, and their lifetimes, which would smooth peaks and dips, are left out.", "A reflectance is a flat surface's at normal incidence, and the colour is that of its mirror reflection in daylight. They and ε are means over polarisations. The film is free-standing and has that mean ε, and the sunlight is AM1.5G. The sphere is far smaller than the wavelength, and a value for a range is a mean over photon energy. The dip is the lowest clear local minimum from 390 to 750 nm, and its place is only rough.", "The lowest plasmon is taken as the first energy at which ε₁ rises through zero with an ε₂ under 2, or under 5 if that zero is sharp. The strongest peak of energy loss can lie far higher. Over 8 eV ε₁ often grazes zero, so the plasmon can be many eV wide, and another zero could have counted. Its energy hasn't been tested against measurement."], "structure": {"cell": {"a": 11.448, "b": 3.627, "c": 4.266, "beta": 109.23}, "sites": [["Pd", "2a", 0, 0, 0], ["Sb", "2d", 0, 0.5, 0.5], ["As", "4i", 0.232, 0, 0.1727]], "relaxed_in": "r²SCAN", "starting_structure": "a calculated one from the Alexandria database"}, "values": {"unscreened_plasma_energy_of_free_electrons_eV": 6.21, "least_unscreened_plasma_energy_over_polarisations_eV": 5.47, "polarisation_of_plasmon_and_onset": "in the direction in which the crystal conducts best", "lowest_plasmon_eV": 17.56, "interband_onset_eV": null, "reflectance_percent": {"450 nm": 61, "550 nm": 57, "633 nm": 58, "650 nm": 58}, "permittivity_at_633_nm": {"ε1": -7.1, "ε2": 21}, "dip_in_reflectance": {"wavelength_nm": 600, "reflectance_percent": 57}, "interband_ε2": {"0.5 eV": 38, "0.75 eV": 31, "1 eV": 33, "1.25 eV": 36, "1.5 eV": 33, "2 eV": 20, "3 eV": 17, "5 eV": 6.7}, "plasmonic_quality_−ε1/ε2_at_633_nm": 0.34, "colour_CIELAB": {"L*": 81, "a*": 0, "b*": -3, "C*": 3}, "sunlight_absorbed_by_an_opaque_piece_percent": 35, "daylight_through_a_10_nm_film_percent": 21, "width_of_hyperbolic_range_eV": 0.0, "absorption_of_a_small_sphere_in_water_um2_per_um3": {"400 to 700 nm": 12, "700 to 1350 nm": 5.1}, "mean_interband_ε2_from_800_to_2500_nm": 34}, "ground_state": {"method": "r²SCAN", "program": "dft", "energy_above_hull_meV_per_atom": 92, "magnetic_order": "none"}, "notes_on_the_results": {"notes": ["The free electrons' plasma energy is 6.21 eV (6.7 along b, 6.4 nearly perpendicular to the ab plane and 5.5 at 5° from a). The plasmon is given for light polarised in the direction in which the crystal conducts best. That polarisation's ε₁ first rises through zero at 2.02 eV, but with an ε₂ of 20 that is too damped to count as a plasmon. The lowest zero that is sharp, or has little loss, is the plasmon at 17.56 eV.", "For light polarised in the direction in which the crystal conducts best, the ε₂ of the transitions between bands is already over 1 at 0.3 eV, the lowest energy that is looked at, so no onset is given. A clear window, in which it stays under 1 just above the plasmon, is looked for only where the plasmon lies under 5 eV.", "At 633 nm, by axis, ε is −23 + 30i nearly perpendicular to the bc plane, −0.71 + 20i along b and 2.3 + 13i at 5° from c. Depending on the polarisation, the reflectance runs from 43 to 75%, a contrast of 32 points.", "The absorption of a small sphere of it in water has no strong, clear peak between 0.5 and 5 eV, but rises to 83 μm² per μm³ by 5 eV. The sphere's plasmon needs ε₁ near −3.5 and a small ε₂.", "From 1.83 eV to 3.01 eV, ε₁ is negative for one polarisation and positive for another. But to count as hyperbolic it has to be larger in size than ε₂ in both, and no such range is 0.05 eV wide. Within that stretch it comes nearest at 2.28 eV, where ε is −19 + 24i nearly perpendicular to the bc plane and 7.3 + 15i at 5° from c."]}, "run_times": {"this_property": ["r²SCAN single point with independent-particle optics (4 atoms, 720 k-points, 180-point k-mesh for the optics, 63 bands, k·p interpolation between the k-points): 97 s on 4 vCPUs (Intel Xeon)."]}}